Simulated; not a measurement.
{"formula": "Hg2Te2O7", "space_group": "C2/c", "property": "band gap under pressure", "method": {"name": "r²SCAN, from cells of slightly less and more volume with the shape and atoms relaxed, at 0 K", "program": "dft", "known_error": "In our tests of r²SCAN on nine mostly stiff crystals without moments, the gap's dE/d ln V was on average 1.0 eV from the measured one and its dE/dP 7 meV per GPa, though a soft crystal's error per GPa can be many times that."}, "notes": ["The slopes leave out spin–orbit coupling, which can change them.", "The remaining notes are on the crystal's structure and ground state.", "The gap in r²SCAN is typically 20 to 30% too narrow, by our tests."], "caution": "Some of these results are doubtful; see the notes after them.", "structure": {"cell": {"a": 13.029, "b": 7.443, "c": 13.462, "beta": 112.71}, "sites": [["Hg", "4c", 0.25, 0.25, 0], ["Hg", "4d", 0.25, 0.25, 0.5], ["Hg", "4e", 0, 0.2017, 0.25], ["Hg", "4e", 0, 0.7255, 0.25], ["Te", "4a", 0, 0, 0], ["Te", "4b", 0, 0.5, 0], ["Te", "8f", 0.2269, 0.4943, 0.2556], ["O", "8f", 0.0393, 0.2512, 0.545], ["O", "8f", 0.0568, 0.4416, 0.1524], ["O", "8f", 0.0672, 0.0178, 0.397], ["O", "8f", 0.1437, 0.07, 0.1046], ["O", "8f", 0.147, 0.4754, 0.0017], ["O", "8f", 0.1682, 0.295, 0.7978], ["O", "8f", 0.1907, 0.3045, 0.3302]], "relaxed_in": "r²SCAN", "starting_structure": "a measured one from the Crystallography Open Database"}, "values": {"gap_slope_with_pressure_meV_per_GPa": null, "gap_slope_with_log_volume_eV": null, "least_direct_gap_slope_with_log_volume_eV": null, "hydrostatic_bulk_modulus_GPa": 84.1}, "ground_state": {"method": "r²SCAN", "program": "dft", "energy_above_hull_meV_per_atom": 6, "band_gap_eV": 2.19, "band_gap_with_spin_orbit_eV": 2.15, "magnetic_order": "none"}, "notes_on_the_results": {"notes": ["With 2% less and more volume (steps of 0.02 in ln V), and the shape and atoms relaxed, the pressure changes by +1.82 and −1.54 GPa, which is a bulk modulus of 84.1 GPa. Each 1% of volume changes a by 0.44%, b by 0.27% and c by 0.43%, and the angles too.", "The r²SCAN gap changes by +54 meV when squeezed and by −101 meV when stretched. Those make no single slope. The squeezed side alone gives a dE/d ln V of −2.69 eV and the stretched side −5.03, and neither counts as a result.", "The least direct gap changes by +82 meV when squeezed and by −101 meV when stretched. Those make no single slope. The squeezed side alone gives a dE/d ln V of −4.12 eV and the stretched side −5.03, and neither counts as a result."]}, "run_times": {"this_property": ["r²SCAN relaxation in a fixed cell, 9 runs (44 atoms, 64 k-points): from 68 s (7 steps) to 2.2 min (8 steps) on 16 vCPUs (Intel Xeon), summing to 15 min.", "r²SCAN single point with band energies, 3 runs (44 atoms): from 18 s (15 k-points, bands at 14 k-points) to 24 s (18 k-points, bands at 15 k-points) on 16 vCPUs (Intel Xeon), summing to 65 s.", "Together these used 4.3 vCPU-hours."]}}